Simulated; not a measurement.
{"formula": "Ni3Ga4", "space_group": "Ia-3d", "property": "plasma frequency and Fermi velocity", "method": {"name": "r²SCAN", "program": "The DFT code and BoltzTraP2 26.3.1", "known_error": "In our tests on 28 metals, its plasma frequencies missed the measured ones by 13% in the median and were mostly too high, most of all in the magnets Fe and FeSn, at 1.7 and 2.6 times the measured."}, "notes": ["BoltzTraP2 interpolated the bands from 560 irreducible k-points. The sums over the Fermi surface are at 300 K, without spin–orbit coupling. The plasma frequency is Drude's, unscreened. All electrons are taken to have one mean free path λ, which isn't calculated. Correlations that make electrons heavier are left out."], "values": {"plasma_frequency_eV": 3.3, "rms_fermi_velocity_1e5_m_per_s": 3.89, "resistivity_times_mean_free_path_1e-16_ohm_m2": 20.6}, "structure": {"cell": {"a": 11.339}, "sites": [["Ni", "48g", 0.125, 0.3675, 0.8825], ["Ga", "16a", 0, 0, 0], ["Ga", "48f", 0.0119, 0, 0.25]], "relaxed_in": "r²SCAN", "starting_structure": "a measured one from the Crystallography Open Database"}, "ground_state": {"method": "r²SCAN", "program": "dft", "energy_above_hull_meV_per_atom": 13, "magnetic_order": "none"}, "notes_on_the_results": {"notes": ["On their own k-mesh, these sums have 0.36 states per eV and atom at the Fermi level."]}, "run_times": {"this_property": ["r²SCAN single point with band energies, 17 runs (56 atoms, 4×4×4 k-mesh): from 31 s (bands at 10 k-points) to 7.1 min (bands at 280 k-points) on 16 vCPUs (Intel Xeon), summing to 74 min.", "BoltzTraP2, band interpolation and Boltzmann transport, 6 runs (56 atoms): from 2 s (18 bands, 10 irreducible k-points) to 16 s (20 bands, 560 irreducible k-points) on 4 vCPUs (AMD EPYC), summing to 41 s.", "Together these used 20 vCPU-hours."]}}